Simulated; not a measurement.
{"fragment": "Al(CH3CH(CH2)CH3)2F", "formula": "AlC8H18F", "abbreviations": {"CH3CH(CH2)CH3": "isobutyl, C4H9"}, "face": "RhAl(110)", "about": "Part of a network of reactions for the thermal atomic layer deposition of RhAl on itself. The slab was cut from the crystal at rev-vdW-DF2's lattice (a = 2.990 Å), and is 6.4 Å thick, with its lowest 50% of atoms held and Al and Rh outermost. In rev-vdW-DF2 it had the lowest surface energy of 8 endings of 5 low-index faces that aren't polar, each in its smallest cell, at chemical potentials midway between those of the film's equilibria with its two neighbouring solids. In rev-vdW-DF2's tests of this slab with Cl, CO and an adatom, a finer k-mesh than the energies' moved an energy of adsorption by up to 0.04 eV (2.3%), a wider cell (where the site was the same) by 0.009 eV (0.5%), and more held layers by 0.06 eV (3.7%), where the percentages are of those energies' mean size.", "method": "Plane-wave PAW DFT. rev-vdW-DF2 made the structures and vibrations, from starts that learned potentials proposed, and r²SCAN+rVV10, optB88-vdW and RPBE are single points on those structures. optB88-vdW is close kin to rev-vdW-DF2, so their agreement shows little, and RPBE has no dispersion, so it binds large fragments too weakly. A star marks what is adsorbed. Each fragment is alone in its cell on a clean face, where a film that grows is crowded and rough. Energies are electronic, with no zero-point energy unless they say so. The slab is Al56Rh56, with its lowest 56 atoms held, in a cell of 1.77 nm² by 25 Å, with a dipole correction. Its k-mesh is 2×2 shifted for structures and 2×2 shifted for energies, which are extrapolated from a Gaussian smearing of 0.2 eV. Each energy had a search for lower electronic states. rev-vdW-DF2's also tested for a magnet, and the other methods have spin only where it found one. Free molecules and solids were relaxed in rev-vdW-DF2 too, in cells and meshes of their own, and each method has one cutoff for them and the slab. Atoms count as bonded within 1.22 times the sum of their covalent radii plus 0.1 Å, and hollows of different stacking aren't told apart. Wavenumbers are with the slab held still, so by the reduced mass the stretch of a bond to one of its atoms is too low, by up to about half where that atom is much the lighter.", "search": "The learned potential PET-MAD relaxed 112 starts, which were made by docking it at random sites. It then tried 96 changes to the lowest. Another learned potential relaxed 144 more starts. DFT relaxed 4 of the proposed structures.", "known_errors": ["Against 9 binding energies of H, O and small molecules on Ru, Rh and Ir, derived from measurements, the mean absolute error was 0.33 eV (29% of the mean size) in rev-vdW-DF2, 0.49 (43%) in r²SCAN+rVV10, 0.33 (29%) in optB88-vdW and 0.29 (25%) in RPBE. In rev-vdW-DF2, all of them were too strong. RPBE's error is mostly that of NH₃ and two alkanes, which it binds too weakly or not at all. In rev-vdW-DF2, 7 differences between them of over 0.2 eV (0.61 on average) were 25% off, and 100% had the right sign. So rev-vdW-DF2 missed our pass mark (0.2 eV and 25%, with differences under 50% off and 85% right in sign). Trends between faces are barely tested. No measured case had a halogen, a precursor or a large ligand, or was on Mo or a compound.", "In all 26 whole reactions that were checked against tabulated enthalpies (of metal halides, carbonyls and RuO₄), all four methods put the way from the gaseous precursor to the film too far uphill, by a mean 1.6 to 1.9 eV a molecule (47% to 57% of the mean size). Their spread doesn't show this error, and how it's shared among the steps is unknown.", "A random 75 early fragments were searched again, about three times as hard and from another seed. In rev-vdW-DF2 that found a state over 0.1 eV lower (3% of a mean formation energy) in 6 of them, by at most 0.8 eV. The larger ones among them had had about 50 to 65 starts on PET-MAD, where later ones have 112."], "adsorption_energy_eV": {"reaction": "Al(CH3CH(CH2)CH3)2F(g) → Al(CH3CH(CH2)CH3)2F*", "rev-vdW-DF2": -2.11, "r²SCAN+rVV10": -2.4, "optB88-vdW": -2.23, "RPBE": -0.33, "range": "2.07 eV, 117% of their mean size (0.29 eV without RPBE)", "signs": "agree"}, "formation_energy_eV": {"reaction": "Al(solid) + 8 CH4(g) + HF(g) → Al(CH3CH(CH2)CH3)2F* + 7.5 H2(g)", "rev-vdW-DF2": 1.69, "r²SCAN+rVV10": 2.02, "optB88-vdW": 1.3, "RPBE": 4.71, "range": "3.41 eV, 140% of their mean size (0.72 eV without RPBE)", "signs": "agree"}, "desorption": {"about": "Whole, by detailed balance with an ideal gas, assuming that every collision sticks with no barrier, on 15 sites a nm². It may react sooner. The adsorbate's atoms vibrate harmonically on a rigid slab, with imaginary modes and those under 50 cm⁻¹ raised to that, which understates the entropy of what is loosely bound.", "°C": [200, 300, 400], "rev-vdW-DF2_zero_point_change_on_adsorbing_eV": -0.08, "free_energy_of_adsorption_at_10_Pa_eV": {"rev-vdW-DF2": [-0.65, -0.34, -0.03], "r²SCAN+rVV10": [-0.94, -0.63, -0.32], "optB88-vdW": [-0.78, -0.47, -0.15]}, "log10_rate_constant_per_s": {"rev-vdW-DF2": [-3.2, 0.8, 3.5], "r²SCAN+rVV10": [-6.3, -1.8, 1.3], "optB88-vdW": [-4.5, -0.3, 2.6], "range": [3.1, 2.6, 2.2]}, "unbound_at_this_structure_or_too_weakly_bound_for_a_rate_in": ["RPBE"]}, "in_rev-vdW-DF2": {"bonded": "Al to 1 Al and 1 Rh; F to 1 Al", "bonds_to_the_slab_Å": {"Al1–Rh(s)": [2.57], "Al1–Al(s)": [2.95], "F28–Al(s)": [1.86]}, "own_bonds_Å": {"Al1–C2": 2.0, "C2–C5": 1.53, "C5–H6": 1.16, "C5–C7": 1.53, "C5–C11": 1.53, "Al1–C15": 2.01, "C15–C18": 1.52, "C18–H19": 1.15, "C18–C20": 1.53, "C18–C24": 1.53, "Al1–F28": 1.88}, "bader_charge_e": -0.19, "bader_charges_e": {"Al1": 2.19, "C2": -0.64, "C5": 0.06, "C7": 0.02, "C11": 0.01, "C15": -0.64, "C18": 0.07, "C20": 0.02, "C24": 0.02, "F28": -0.95}, "work_function_eV": {"clean": 5.02, "with_it": 4.79}, "d_band_centre_of_the_bonded_atoms_when_clean_eV": -1.62, "largest_move_of_a_slab_atom_Å": 0.26, "wavenumbers_cm-1": "37 46 58 74 79 95 109 118 131 147 174 188 200 231 239 246 268 276 315 348 349 378 383 414 435 441 580 595 633 653 799 803 878 883 930 936 937 941 968 986 1029 1037 1105 1112 1139 1148 1152 1159 1219 1226 1241 1244 1339 1341 1358 1359 1381 1385 1420 1426 1427 1428 1439 1442 1444 1453 2271 2353 2867 2885 2900 2907 2908 2913 2925 2927 2962 2969 2977 2978 2983 2983 2990 3026", "poses_and_their_eV_above_it_on_the_structures_mesh": [["Al to 1 Al and 1 Rh; F to 1 Al", 0.0], ["Al to 2 Al and 2 Rh; C to 1 Rh; H to 1 Rh; F to 1 Al", 0.11], ["Al to 2 Al and 2 Rh; C to 1 Rh; H to 1 Rh; F to 1 Al", 0.19], ["Al to 1 Al and 1 Rh; F to 1 Al", 0.25]], "structure_Å": "Al1 0.00 0.00 2.36; C2 1.71 -0.20 3.39; H3 1.46 -0.10 4.46; H4 2.07 -1.23 3.25; C5 2.82 0.79 3.05; H6 2.79 1.00 1.91; C7 2.64 2.16 3.72; H8 2.74 2.05 4.81; H9 1.66 2.59 3.51; H10 3.42 2.86 3.38; C11 4.22 0.24 3.33; H12 4.33 0.03 4.40; H13 5.01 0.95 3.04; H14 4.39 -0.71 2.79; C15 -1.72 -0.52 3.25; H16 -2.50 0.21 2.96; H17 -1.57 -0.36 4.34; C18 -2.24 -1.94 3.03; H19 -2.32 -2.10 1.90; C20 -3.65 -2.16 3.57; H21 -4.35 -1.42 3.17; H22 -3.66 -2.06 4.67; H23 -4.03 -3.17 3.31; C24 -1.27 -2.99 3.55; H25 -1.63 -4.01 3.36; H26 -0.27 -2.90 3.08; H27 -1.13 -2.88 4.64; F28 -0.11 1.86 2.11; Al(s) 0.03 2.06 0.26; Rh(s) 0.07 -0.54 -0.15"}, "run_times": ["a search for a fragment's poses with the learned potential PET-MAD (140 atoms): 1,800 s on 16 vCPUs (Intel Xeon).", "relaxations with a learned potential, and not DFT (140 atoms): 43 s on one shared H100.", "rev-vdW-DF2 relaxation of a slab, 5 runs (112 to 140 atoms): 67 to 1,303 s each on 16 vCPUs (AMD EPYC, Intel Xeon).", "rev-vdW-DF2 single point on a slab, with a search for lower electronic states, 3 runs (112 to 140 atoms): 44 to 496 s each on 16 vCPUs (AMD EPYC, Intel Xeon).", "r²SCAN+rVV10 single point on a slab, with a search for lower electronic states, 2 runs (112 to 140 atoms): 175 to 207 s each on 16 vCPUs (AMD EPYC).", "optB88-vdW single point on a slab, with a search for lower electronic states, 2 runs (112 to 140 atoms): 58 to 91 s each on 16 vCPUs (AMD EPYC).", "RPBE single point on a slab, with a search for lower electronic states, 2 runs (112 to 140 atoms): 45 to 60 s each on 16 vCPUs (AMD EPYC, Intel Xeon).", "rev-vdW-DF2 force constants of an adsorbate by finite differences in the DFT code, 5 runs (140 atoms): 877 to 3,106 s each on 16 vCPUs (AMD EPYC, Intel Xeon)."]}